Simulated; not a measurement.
{"material": "Si₀.₀₆₂₅Ge₀.₉₃₇₅/Hg₀.₅Zn₀.₅S₀.₉₃₇₅Se₀.₀₆₂₅ on GaAs(110)", "family": "junctions between semiconductors of different families", "design": {"substrate": "GaAs", "face": "110", "first": "Si0.0625Ge0.9375", "second": "Hg0.5Zn0.5S0.9375Se0.0625"}, "junction": "Si₀.₀₆₂₅Ge₀.₉₃₇₅/Hg₀.₅Zn₀.₅S₀.₉₃₇₅Se₀.₀₆₂₅ on GaAs(110)", "substrate": "GaAs", "face": "110", "method": "VASP. Each layer is strained to the substrate's lattice and relaxed in r²SCAN+rVV10. Its band edges are HSE06's, plus the shift that spin–orbit coupling gives the valence edge in r²SCAN. A superlattice of the two, relaxed in r²SCAN, lines them up. An alloy's conduction edge is the centre of its lowest unfolded valley. Its valence edge comes from the centre of its cell's three top levels, split again by the standard three-band formula, with its parents' calculated splitting under this strain and the cell's own strength of spin–orbit coupling.", "check_against_measurements": {"summary": "Against 14 measured junctions between families, the barrier for holes missed by 0.38 eV on average and by up to 0.75. Ten have germanium or its tin alloy as one side, six of them from one laboratory, and all ten steps came out too large in size. Only two join a III–V to a II–VI, and both came out about 0.2 eV too small. The other two, with silicon and copper chloride, came out 0.6 eV too small, and silicon-rich layers were left out of these rules after that was seen. Ten were measured on (001), where the offset depends on the interface's make-up, and all were calculated on (110). Barriers for electrons missed by 0.34 on average, their changes were no better than predicting none, and the gaps weren't scored.", "properties": {"barrier for holes": {"bar": "missed, with values 0.38 eV off on average against a bar of 0.34, though its error in a change is 0.17 where predicting no change has 0.49", "least_change_taken_as_resolved": "0.65 eV"}}, "failed": {"barrier for electrons": "an error in a change of 0.34 eV, against a bar of 0.17 and 0.33 for predicting no change"}}, "limits": "The atoms are at rest and the interfaces abrupt. Each layer is taken as coherent and uniform, whether or not it could be grown so. This method's gaps are mostly too small, by up to about 0.3 eV in cubic III–V compounds, 0.5 in cubic II–VI ones and 0.9 in ZnO, so it can close a narrow gap that is really open. Real interfaces between families mix and dope each other, which is left out. Against the centre of the top levels in cells of 256 atoms, in r²SCAN without spin–orbit coupling, an alloy's valence edge was mostly within 0.04 eV, but up to 0.12 too low in alloys of very unlike anions, whose highest, partly localised level lay up to 0.18 above it. The small cell also mixes the valleys, so the conduction edge can lie 0.3 eV above the cell's lowest level, and is then uncertain by about 0.1.", "definition": "A barrier is the step in energy that a carrier meets in passing from the first layer into the second, as the mean of the superlattice's two interfaces. For electrons it is the second layer's conduction edge less the first's, and for holes the first layer's valence edge less the second's.", "barriers_eV": {"HSE06": {"electrons": -0.494, "holes": 1.214}, "HSE06 with spin–orbit coupling": {"electrons": -0.494, "holes": 1.28}}, "alignment_as_calculated": "of type II, with electrons in the second layer and holes in the first, whose edges lie 0.24 eV apart (within the method's error of touching), though its smaller barrier is near enough to zero for the method's error to change the type", "first_layer": {"material": "Si0.0625Ge0.9375", "cell": "one special quasirandom structure of 32 atoms", "unstrained_a_by_Vegards_law_A": 5.637, "mean_strain_in_plane_percent": 0.25, "strain_along_growth_axis_percent": -0.15, "mean_tensile_stress_in_plane_GPa": 0.5, "mean_bond_lengths_A": {"Ge–Ge": 2.449, "Si–Ge": 2.41}, "band_gap_eV": {"HSE06": 0.819, "HSE06 with spin–orbit coupling": 0.736}, "HSE06_valleys_above_conduction_edge_eV": {"L": [0.0, 0.0, 0.05, 0.04], "Δ": [0.2, 0.2, 0.21], "Γ": [0.21], "X": [0.38, 0.36, 0.35]}, "splitting_of_top_two_valence_bands_from_its_parents_under_this_strain_eV": 0.02, "small_cells_own_highest_level_above_the_valence_edge_eV": 0.003, "structure_before_relaxing": {"cell_A": [[7.992, 0.0, 0.0], [0.0, 11.302, 0.0], [0.0, 0.0, 7.96]], "symbols": ["Ge", "Si", "Ge", "Ge", "Ge", "Ge", "Ge", "Ge", "Ge", "Ge", "Ge", "Ge", "Ge", "Ge", "Ge", "Si", "Ge", "Ge", "Ge", "Ge", "Ge", "Ge", "Ge", "Ge", "Ge", "Ge", "Ge", "Ge", "Ge", "Ge", "Ge", "Ge"], "positions_A": [[0.0, 0.0, 0.995], [0.0, 1.413, 2.985], [1.998, 2.826, 2.985], [1.998, 4.238, 0.995], [0.0, 0.0, 4.975], [0.0, 1.413, 6.965], [1.998, 2.826, 6.965], [1.998, 4.238, 4.975], [0.0, 5.651, 0.995], [0.0, 7.064, 2.985], [1.998, 8.476, 2.985], [1.998, 9.889, 0.995], [0.0, 5.651, 4.975], [0.0, 7.064, 6.965], [1.998, 8.476, 6.965], [1.998, 9.889, 4.975], [3.996, 0.0, 0.995], [3.996, 1.413, 2.985], [5.994, 2.826, 2.985], [5.994, 4.238, 0.995], [3.996, 0.0, 4.975], [3.996, 1.413, 6.965], [5.994, 2.826, 6.965], [5.994, 4.238, 4.975], [3.996, 5.651, 0.995], [3.996, 7.064, 2.985], [5.994, 8.476, 2.985], [5.994, 9.889, 0.995], [3.996, 5.651, 4.975], [3.996, 7.064, 6.965], [5.994, 8.476, 6.965], [5.994, 9.889, 4.975]]}, "structure_after_relaxing": {"cell_A": [[7.992, 0.0, 0.0], [0.0, 11.302, 0.0], [0.0, 0.0, 7.96]], "symbols": ["Ge", "Si", "Ge", "Ge", "Ge", "Ge", "Ge", "Ge", "Ge", "Ge", "Ge", "Ge", "Ge", "Ge", "Ge", "Si", "Ge", "Ge", "Ge", "Ge", "Ge", "Ge", "Ge", "Ge", "Ge", "Ge", "Ge", "Ge", "Ge", "Ge", "Ge", "Ge"], "positions_A": [[0.001, 0.023, 1.023], [0.004, 1.408, 2.99], [1.97, 2.801, 2.985], [1.993, 4.233, 0.999], [0.028, -0.001, 4.948], [0.005, 1.408, 6.961], [1.997, 2.824, 6.965], [1.993, 4.233, 4.971], [0.005, 5.656, 0.995], [0.005, 7.072, 2.989], [1.998, 8.499, 3.012], [1.993, 9.898, 0.999], [-0.0, 5.65, 4.975], [0.005, 7.072, 6.961], [1.994, 8.505, 6.937], [1.994, 9.897, 4.97], [3.995, -0.002, 0.996], [3.991, 1.408, 2.989], [6.021, 2.794, 2.989], [5.998, 4.233, 0.999], [3.968, -0.025, 4.974], [3.991, 1.407, 6.96], [5.994, 2.817, 6.961], [5.998, 4.233, 4.971], [3.991, 5.649, 0.999], [3.991, 7.071, 2.989], [5.994, 8.475, 2.986], [5.999, 9.897, 0.999], [3.996, 5.643, 4.971], [3.991, 7.072, 6.961], [5.998, 8.481, 6.964], [5.998, 9.897, 4.971]]}}, "second_layer": {"material": "Hg0.5Zn0.5S0.9375Se0.0625", "cell": "one special quasirandom structure of 32 atoms", "unstrained_a_by_Vegards_law_A": 5.657, "mean_strain_in_plane_percent": -0.11, "strain_along_growth_axis_percent": -0.22, "mean_tensile_stress_in_plane_GPa": 0.1, "mean_bond_lengths_A": {"Hg–S": 2.551, "Hg–Se": 2.631, "Zn–S": 2.342, "Zn–Se": 2.441}, "band_gap_eV": {"HSE06": 1.538, "HSE06 with spin–orbit coupling": 1.523}, "HSE06_valleys_above_conduction_edge_eV": {"Γ": [0.0], "L": [1.63, 1.64, 1.6, 1.63], "Δ": [2.6, 2.6, 2.47], "X": [2.54, 2.54, 2.47]}, "splitting_of_top_two_valence_bands_from_its_parents_under_this_strain_eV": 0.005, "small_cells_own_highest_level_above_the_valence_edge_eV": 0.068, "structure_before_relaxing": {"cell_A": [[7.992, 0.0, 0.0], [0.0, 11.302, 0.0], [0.0, 0.0, 8.005]], "symbols": ["Hg", "S", "Hg", "S", "Hg", "S", "Hg", "S", "Hg", "S", "Zn", "S", "Zn", "S", "Hg", "S", "Hg", "S", "Zn", "S", "Zn", "S", "Hg", "S", "Zn", "S", "Zn", "Se", "Zn", "S", "Zn", "S"], "positions_A": [[0.0, 0.0, 1.001], [0.0, 1.413, 3.002], [1.998, 2.826, 3.002], [1.998, 4.238, 1.001], [0.0, 0.0, 5.003], [0.0, 1.413, 7.005], [1.998, 2.826, 7.005], [1.998, 4.238, 5.003], [0.0, 5.651, 1.001], [0.0, 7.064, 3.002], [1.998, 8.476, 3.002], [1.998, 9.889, 1.001], [0.0, 5.651, 5.003], [0.0, 7.064, 7.005], [1.998, 8.476, 7.005], [1.998, 9.889, 5.003], [3.996, 0.0, 1.001], [3.996, 1.413, 3.002], [5.994, 2.826, 3.002], [5.994, 4.238, 1.001], [3.996, 0.0, 5.003], [3.996, 1.413, 7.005], [5.994, 2.826, 7.005], [5.994, 4.238, 5.003], [3.996, 5.651, 1.001], [3.996, 7.064, 3.002], [5.994, 8.476, 3.002], [5.994, 9.889, 1.001], [3.996, 5.651, 5.003], [3.996, 7.064, 7.005], [5.994, 8.476, 7.005], [5.994, 9.889, 5.003]]}, "structure_after_relaxing": {"cell_A": [[7.992, 0.0, 0.0], [0.0, 11.302, 0.0], [0.0, 0.0, 7.982]], "symbols": ["Hg", "S", "Hg", "S", "Hg", "S", "Hg", "S", "Hg", "S", "Zn", "S", "Zn", "S", "Hg", "S", "Hg", "S", "Zn", "S", "Zn", "S", "Hg", "S", "Zn", "S", "Zn", "Se", "Zn", "S", "Zn", "S"], "positions_A": [[-0.01, -0.016, 1.062], [-0.125, 1.58, 3.035], [2.058, 2.868, 3.034], [2.116, 4.407, 0.996], [-0.063, -0.134, 4.963], [0.006, 1.436, 6.971], [2.057, 2.923, 6.913], [1.998, 4.548, 4.967], [-0.069, 5.734, 1.051], [0.01, 7.196, 3.147], [2.042, 8.404, 3.035], [2.003, 9.729, 1.133], [-0.029, 5.712, 4.938], [-0.113, 7.042, 6.838], [2.065, 8.4, 6.951], [2.129, 9.87, 4.848], [4.011, 0.015, 1.049], [4.15, 1.429, 3.158], [5.966, 2.912, 3.045], [5.838, 4.249, 1.136], [4.023, -0.077, 4.946], [3.999, 1.279, 6.835], [5.952, 2.952, 6.926], [5.991, 4.411, 4.839], [4.024, 5.718, 1.049], [3.988, 7.052, 3.002], [5.954, 8.351, 3.096], [5.991, 9.577, 0.988], [4.022, 5.713, 4.938], [4.132, 6.89, 6.976], [5.955, 8.331, 6.869], [5.834, 9.726, 4.987]]}}, "superlattice_before_relaxing": {"cell_A": [[7.992, 0.0, 0.0], [0.0, 11.302, 0.0], [0.0, 0.0, 31.885]], "symbols": ["Ge", "Si", "Ge", "Ge", "Ge", "Ge", "Ge", "Ge", "Ge", "Ge", "Ge", "Ge", "Ge", "Ge", "Ge", "Si", "Ge", "Ge", "Ge", "Ge", "Ge", "Ge", "Ge", "Ge", "Ge", "Ge", "Ge", "Ge", "Ge", "Ge", "Ge", "Ge", "Ge", "Si", "Ge", "Ge", "Ge", "Ge", "Ge", "Ge", "Ge", "Ge", "Ge", "Ge", "Ge", "Ge", "Ge", "Si", "Ge", "Ge", "Ge", "Ge", "Ge", "Ge", "Ge", "Ge", "Ge", "Ge", "Ge", "Ge", "Ge", "Ge", "Ge", "Ge", "Hg", "S", "Hg", "S", "Hg", "S", "Hg", "S", "Hg", "S", "Zn", "S", "Zn", "S", "Hg", "S", "Hg", "S", "Zn", "S", "Zn", "S", "Hg", "S", "Zn", "S", "Zn", "Se", "Zn", "S", "Zn", "S", "Hg", "S", "Hg", "S", "Hg", "S", "Hg", "S", "Hg", "S", "Zn", "S", "Zn", "S", "Hg", "S", "Hg", "S", "Zn", "S", "Zn", "S", "Hg", "S", "Zn", "S", "Zn", "Se", "Zn", "S", "Zn", "S"], "positions_A": [[0.001, 0.023, 1.023], [0.004, 1.408, 2.99], [1.97, 2.801, 2.985], [1.993, 4.233, 0.999], [0.028, 11.301, 4.948], [0.005, 1.408, 6.961], [1.997, 2.824, 6.965], [1.993, 4.233, 4.971], [0.005, 5.656, 0.995], [0.005, 7.072, 2.989], [1.998, 8.499, 3.012], [1.993, 9.898, 0.999], [7.992, 5.65, 4.975], [0.005, 7.072, 6.961], [1.994, 8.505, 6.937], [1.994, 9.897, 4.97], [3.995, 11.3, 0.996], [3.991, 1.408, 2.989], [6.021, 2.794, 2.989], [5.998, 4.233, 0.999], [3.968, 11.277, 4.974], [3.991, 1.407, 6.96], [5.994, 2.817, 6.961], [5.998, 4.233, 4.971], [3.991, 5.649, 0.999], [3.991, 7.071, 2.989], [5.994, 8.475, 2.986], [5.999, 9.897, 0.999], [3.996, 5.643, 4.971], [3.991, 7.072, 6.961], [5.998, 8.481, 6.964], [5.998, 9.897, 4.971], [0.001, 0.023, 8.983], [0.004, 1.408, 10.95], [1.97, 2.801, 10.945], [1.993, 4.233, 8.959], [0.028, 11.301, 12.908], [0.005, 1.408, 14.921], [1.997, 2.824, 14.925], [1.993, 4.233, 12.931], [0.005, 5.656, 8.955], [0.005, 7.072, 10.949], [1.998, 8.499, 10.972], [1.993, 9.898, 8.959], [7.992, 5.65, 12.935], [0.005, 7.072, 14.921], [1.994, 8.505, 14.897], [1.994, 9.897, 12.93], [3.995, 11.3, 8.955], [3.991, 1.408, 10.949], [6.021, 2.794, 10.949], [5.998, 4.233, 8.959], [3.968, 11.277, 12.934], [3.991, 1.407, 14.92], [5.994, 2.817, 14.921], [5.998, 4.233, 12.931], [3.991, 5.649, 8.959], [3.991, 7.071, 10.949], [5.994, 8.475, 10.945], [5.999, 9.897, 8.959], [3.996, 5.643, 12.931], [3.991, 7.072, 14.921], [5.998, 8.481, 14.924], [5.998, 9.897, 12.931], [7.981, 11.286, 16.982], [7.866, 1.58, 18.955], [2.058, 2.868, 18.954], [2.116, 4.407, 16.916], [7.929, 11.168, 20.883], [0.006, 1.436, 22.891], [2.057, 2.923, 22.832], [1.998, 4.548, 20.887], [7.922, 5.734, 16.971], [0.01, 7.196, 19.066], [2.042, 8.404, 18.955], [2.003, 9.729, 17.053], [7.963, 5.712, 20.858], [7.878, 7.042, 22.758], [2.065, 8.4, 22.871], [2.129, 9.87, 20.767], [4.011, 0.015, 16.968], [4.15, 1.429, 19.077], [5.966, 2.912, 18.965], [5.838, 4.249, 17.056], [4.023, 11.225, 20.866], [3.999, 1.279, 22.755], [5.952, 2.952, 22.846], [5.991, 4.411, 20.759], [4.024, 5.718, 16.969], [3.988, 7.052, 18.922], [5.954, 8.351, 19.016], [5.991, 9.577, 16.908], [4.022, 5.713, 20.858], [4.132, 6.89, 22.896], [5.955, 8.331, 22.789], [5.834, 9.726, 20.907], [7.981, 11.286, 24.964], [7.866, 1.58, 26.938], [2.058, 2.868, 26.936], [2.116, 4.407, 24.898], [7.929, 11.168, 28.865], [0.006, 1.436, 30.873], [2.057, 2.923, 30.815], [1.998, 4.548, 28.869], [7.922, 5.734, 24.954], [0.01, 7.196, 27.049], [2.042, 8.404, 26.937], [2.003, 9.729, 25.036], [7.963, 5.712, 28.84], [7.878, 7.042, 30.74], [2.065, 8.4, 30.853], [2.129, 9.87, 28.75], [4.011, 0.015, 24.951], [4.15, 1.429, 27.06], [5.966, 2.912, 26.947], [5.838, 4.249, 25.038], [4.023, 11.225, 28.848], [3.999, 1.279, 30.738], [5.952, 2.952, 30.828], [5.991, 4.411, 28.741], [4.024, 5.718, 24.952], [3.988, 7.052, 26.905], [5.954, 8.351, 26.999], [5.991, 9.577, 24.89], [4.022, 5.713, 28.841], [4.132, 6.89, 30.878], [5.955, 8.331, 30.771], [5.834, 9.726, 28.89]]}, "superlattice_after_relaxing": {"cell_A": [[7.992, 0.0, 0.0], [0.0, 11.302, 0.0], [0.0, 0.0, 31.885]], "symbols": ["Ge", "Si", "Ge", "Ge", "Ge", "Ge", "Ge", "Ge", "Ge", "Ge", "Ge", "Ge", "Ge", "Ge", "Ge", "Si", "Ge", "Ge", "Ge", "Ge", "Ge", "Ge", "Ge", "Ge", "Ge", "Ge", "Ge", "Ge", "Ge", "Ge", "Ge", "Ge", "Ge", "Si", "Ge", "Ge", "Ge", "Ge", "Ge", "Ge", "Ge", "Ge", "Ge", "Ge", "Ge", "Ge", "Ge", "Si", "Ge", "Ge", "Ge", "Ge", "Ge", "Ge", "Ge", "Ge", "Ge", "Ge", "Ge", "Ge", "Ge", "Ge", "Ge", "Ge", "Hg", "S", "Hg", "S", "Hg", "S", "Hg", "S", "Hg", "S", "Zn", "S", "Zn", "S", "Hg", "S", "Hg", "S", "Zn", "S", "Zn", "S", "Hg", "S", "Zn", "S", "Zn", "Se", "Zn", "S", "Zn", "S", "Hg", "S", "Hg", "S", "Hg", "S", "Hg", "S", "Hg", "S", "Zn", "S", "Zn", "S", "Hg", "S", "Hg", "S", "Zn", "S", "Zn", "S", "Hg", "S", "Zn", "S", "Zn", "Se", "Zn", "S", "Zn", "S"], "positions_A": [[-0.068, 0.123, 1.039], [-0.01, 1.629, 2.947], [1.964, 3.018, 3.012], [1.988, 4.457, 1.056], [0.028, 11.528, 4.919], [0.005, 1.641, 6.932], [1.998, 3.053, 6.989], [1.992, 4.441, 4.993], [-0.026, 5.824, 0.996], [-0.011, 7.322, 2.951], [1.991, 8.724, 3.088], [1.979, 10.11, 1.105], [7.991, 5.86, 4.924], [0.005, 7.297, 6.908], [1.993, 8.731, 6.974], [1.991, 10.127, 5.019], [4.051, 11.377, 0.961], [3.998, 1.629, 2.893], [6.018, 3.011, 3.063], [5.986, 4.416, 1.091], [3.962, 11.508, 4.913], [3.987, 1.633, 6.914], [5.99, 3.041, 7.0], [5.992, 4.456, 5.02], [4.004, 5.817, 1.028], [3.998, 7.334, 2.964], [5.992, 8.737, 2.985], [6.005, 9.908, 0.853], [3.988, 5.859, 4.931], [3.987, 7.292, 6.93], [5.995, 8.704, 6.963], [5.994, 10.133, 4.978], [0.0, 0.247, 8.943], [0.005, 1.618, 10.908], [1.969, 3.012, 10.95], [1.993, 4.467, 8.977], [0.035, 11.536, 12.871], [0.028, 1.657, 14.854], [2.025, 3.045, 14.872], [2.011, 4.491, 12.904], [0.003, 5.888, 8.906], [0.003, 7.309, 10.888], [1.998, 8.73, 11.02], [1.992, 10.123, 8.994], [7.996, 5.868, 12.839], [0.016, 7.278, 14.791], [2.065, 8.59, 14.902], [2.006, 10.129, 12.999], [3.997, 11.518, 8.905], [3.994, 1.63, 10.888], [6.026, 3.008, 10.986], [5.999, 4.461, 8.996], [3.966, 11.512, 12.865], [3.976, 1.608, 14.845], [5.976, 2.989, 14.919], [5.989, 4.482, 12.959], [3.994, 5.883, 8.944], [3.999, 7.317, 10.927], [6.0, 8.721, 10.973], [6.001, 10.121, 8.963], [4.0, 5.898, 12.9], [4.002, 7.083, 15.025], [5.948, 8.55, 14.873], [5.992, 10.142, 12.985], [8.043, 11.338, 16.729], [7.852, 1.31, 19.005], [2.038, 2.55, 18.973], [2.098, 4.152, 16.88], [7.927, 10.902, 20.917], [0.015, 1.183, 22.913], [2.06, 2.684, 22.804], [2.002, 4.302, 20.854], [7.921, 5.787, 16.773], [0.013, 6.939, 19.098], [2.032, 8.141, 18.901], [2.008, 9.566, 17.002], [7.966, 5.465, 20.882], [7.88, 6.78, 22.79], [2.052, 8.167, 22.824], [2.133, 9.622, 20.711], [3.968, 0.084, 16.806], [4.156, 1.188, 19.159], [5.968, 2.64, 18.97], [5.883, 4.036, 16.999], [4.028, 10.969, 20.921], [3.996, 1.025, 22.802], [5.959, 2.692, 22.804], [5.989, 4.18, 20.732], [4.02, 5.555, 16.93], [3.987, 6.797, 18.943], [5.962, 8.079, 19.041], [6.001, 9.581, 17.071], [4.021, 5.476, 20.884], [4.123, 6.649, 22.91], [5.959, 8.072, 22.805], [5.832, 9.465, 20.928], [7.986, 11.068, 25.017], [7.867, 1.349, 26.994], [2.052, 2.655, 26.956], [2.119, 4.148, 24.891], [7.958, 10.88, 28.871], [-0.007, 1.193, 30.9], [2.067, 2.829, 31.071], [2.0, 4.299, 28.901], [7.929, 5.476, 24.999], [0.012, 6.943, 27.096], [2.042, 8.136, 26.887], [1.994, 9.479, 25.002], [7.966, 5.452, 28.892], [7.879, 6.881, 30.823], [2.014, 8.558, 31.049], [2.146, 9.616, 28.671], [4.001, -0.23, 25.011], [4.147, 1.207, 27.103], [5.964, 2.683, 26.945], [5.845, 3.989, 25.014], [4.029, 10.957, 28.849], [4.003, 1.07, 30.753], [5.939, 2.906, 31.0], [5.989, 4.181, 28.725], [4.029, 5.454, 24.953], [3.989, 6.797, 26.896], [5.956, 8.084, 26.963], [5.999, 9.347, 24.889], [4.018, 5.461, 28.835], [4.093, 6.842, 30.832], [5.966, 8.32, 30.882], [5.844, 9.478, 28.841]]}, "run_times": ["r²SCAN+rVV10 relaxation of a strained layer in VASP, 2 runs (32 atoms): 1,874 to 1,949 s each on 16 vCPUs (AMD EPYC, Intel Xeon).", "r²SCAN and HSE06 levels of a strained layer in VASP, 2 runs (32 atoms): 1,494 to 3,220 s each on 16 vCPUs (AMD EPYC, Intel Xeon).", "r²SCAN levels of a strained layer, without and with spin–orbit coupling, in VASP, 2 runs (32 atoms): 746 to 1,085 s each on 16 vCPUs (AMD EPYC, Intel Xeon).", "r²SCAN relaxation of the superlattice in VASP (128 atoms): 3,634 s on 60 vCPUs (Intel Xeon)."]}